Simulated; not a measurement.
{"formula": "Ge7Si25", "space_group": "P1", "property": "point defect", "of": {"defect": "C on Ge's site", "site": ["Ge", "1a", 0.8729, 0.3722, 0.751]}, "method": {"name": "HSE06 supercell at one k-point, with the atoms held where r²SCAN left them after a search in PBEsol, and corrected for its size", "program": "VASP 6.6.1, with our DFT code for the band gap and the permittivities, and pydefect 0.10.1 for the correction", "known_error": "This sort of defect wasn't checked systematically, but donors' levels deeper than 0.1 eV were 0.3 eV from measured ones on average, and anion vacancies' 0.5 eV."}, "notes": ["VASP then ran HSE06 on one of the defect's structures and on the perfect cell, with the atoms held. Those are the states that were stable in r²SCAN or might become so, and the hybrid hasn't tested any other charge. The valence-band top is the perfect cell's highest level, moved by r²SCAN's step from its k-point to the true top, and the gap of 1.1 eV is HSE06's by our DFT code.", "An electron that might trap itself beside it wasn't sought. Only the nearest neighbours are listed, so longer bonds may be left out."], "structure": {"cell": {"a": 6.721, "b": 6.722, "c": 15.523, "alpha": 90, "beta": 90, "gamma": 70.53}, "sites": [["Ge", "1a", 0, 0, 0], ["Ge", "1a", 0.0003, 0.5004, 0.1248], ["Ge", "1a", 0.3725, 0.873, 0.7513], ["Ge", "1a", 0.3789, 0.8723, 0.2521], ["Ge", "1a", 0.8712, 0.3775, 0.2544], ["Ge", "1a", 0.8729, 0.3722, 0.751], ["Ge", "1a", 0.9951, 0.9949, 0.2534], ["Si", "1a", -0.0001, 0.4999, 0.3804], ["Si", "1a", -0.0005, 0.4994, 0.625], ["Si", "1a", -0.0003, 0.4998, 0.8767], ["Si", "1a", 0.3733, 0.3736, 0.3782], ["Si", "1a", 0.373, 0.3732, 0.6259], ["Si", "1a", 0.3732, 0.3735, 0.8771], ["Si", "1a", 0.3729, 0.8734, 0.5022], ["Si", "1a", 0.3786, 0.8727, 0.0012], ["Si", "1a", 0.3792, 0.3729, 0.1258], ["Si", "1a", 0.4953, 0.4953, 0.2525], ["Si", "1a", 0.4949, 0.4948, 0.7514], ["Si", "1a", 0.5003, 0.0002, 0.1249], ["Si", "1a", 0.4998, -0.0002, 0.3795], ["Si", "1a", 0.4995, -0.0004, 0.625], ["Si", "1a", 0.4999, -0.0003, 0.8775], ["Si", "1a", 0.5, 0.4998, 0.0009], ["Si", "1a", 0.4995, 0.4995, 0.5021], ["Si", "1a", 0.8705, 0.8768, 0.1257], ["Si", "1a", 0.8716, 0.3773, 0.9991], ["Si", "1a", 0.8722, 0.8719, 0.3808], ["Si", "1a", 0.8722, 0.8718, 0.8747], ["Si", "1a", 0.8733, 0.3726, 0.5026], ["Si", "1a", 0.8728, 0.8726, 0.6259], ["Si", "1a", 0.9948, 0.9947, 0.7506], ["Si", "1a", 0.9995, 0.9994, 0.503]], "relaxed_in": "r²SCAN", "starting_structure": "a calculated one from the Open Quantum Materials Database"}, "values": {"host_band_gap_eV": 1.06, "stable_charges": [0], "transition_levels": []}, "ground_state": {"method": "r²SCAN", "program": "our DFT code", "energy_above_hull_meV_per_atom": 6, "magnetic_order": "none"}, "notes_on_the_results": {"notes": ["Charges from +2 to −2 were calculated, in a supercell of 96 atoms whose images lie 11.0 Å apart. There, at one mean-value k-point, away from Γ, VASP relaxed 14 defect structures with PBEsol, and then, with r²SCAN, the best at each charge that the defect held. A relaxation stops, often at its first step in the second functional, once it is predicted to gain under 4 meV more in the first or 8 meV in the second, and that gain is counted. One that runs out of steps may have up to 50 meV left. The size correction (after Kumagai and Oba) uses a static permittivity of 12.3. Of three sites it is on the one that is lowest at a charge of 0, by 0.14 and 0.21 eV in PBEsol. Its other charges were started only there, and on another site its levels may differ. Of the seven sites that Ge has, only three were calculated.", "The defect is neutral at every Fermi level, with no level found in the gap. No positive state was found to be stable in the gap. No negative state was found to be stable in the gap.", "Counting from the valence-band top, the study from r²SCAN's energies, in the same gap, has no level in the gap.", "At a charge of 0, it has 4 Si at 2.01 Å, where Ge had 4 Si at 2.40 Å.", "The remaining notes are on the crystal's structure and ground state.", "At its size, the gap in r²SCAN is typically 20 to 40% too narrow, by our tests, and can be under half the real one."]}, "run_times": {"this_property": ["Our DFT code, r²SCAN single point (32 atoms, 18 k-points): 12 s on 16 vCPUs (AMD EPYC).", "Our DFT code, HSE06 single point with band energies (32 atoms, 18 k-points, bands at 4 k-points): 5.1 min on 32 vCPUs (AMD EPYC).", "Our DFT code, r²SCAN single point with band energies (32 atoms, 40 k-points, bands at 4 k-points): 24 s on 16 vCPUs (AMD EPYC).", "Our DFT code, r²SCAN DFPT Γ-point phonons, permittivity and Born charges with their ground state (32 atoms, 32 k-points, 147-point k-mesh for the density and further k-points of its own for the field's response): 22 min on 16 vCPUs (AMD EPYC).", "pydefect, finite-size charge corrections, 11 runs: 3 to 4 s each on 4 vCPUs (AMD EPYC), summing to 34 s.", "Its runs, timed or not, include those on the perfect crystal, and the semilocal search for the defect's structures."]}}